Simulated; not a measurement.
{"formula": "LuP3O9", "space_group": "Cc", "property": "band gap", "method": {"name": "HSE06, without phonons or spin–orbit coupling, but for the values that name the coupling", "program": "dft"}, "notes": ["HSE06's band edges were sought on its k-mesh, at points where the ground state's bands lie at or near their edges, and where its own levels pointed to a narrower gap. So a place that symmetry doesn't fix is usually taken from those bands, and is only rough.", "The change that spin–orbit coupling makes to the gap is from HSE06 made self-consistent with it.", "Coordinates of k are in the reciprocal axes of the conventional cell."], "caution": "The crystal's structure or ground state is in some doubt; see the notes after the results.", "structure": {"cell": {"a": 14.032, "b": 6.687, "c": 9.972, "beta": 127.51}, "sites": [["Lu", "4a", 0, 0.2338, 0], ["P", "4a", 0.1499, 0.4129, 0.8336], ["P", "4a", 0.2574, 0.0778, 0.773], ["P", "4a", 0.3497, 0.3951, 0.6651], ["O", "4a", 0.0626, 0.3226, 0.8542], ["O", "4a", 0.1024, 0.4863, 0.1709], ["O", "4a", 0.1359, -0.0075, 0.1275], ["O", "4a", 0.2291, 0.4289, 0.4798], ["O", "4a", 0.2476, 0.2489, 0.876], ["O", "4a", 0.3213, 0.1828, 0.7037], ["O", "4a", 0.3441, 0.0718, 0.3988], ["O", "4a", 0.3633, 0.4531, 0.285], ["O", "4a", 0.4524, 0.3716, 0.6594]], "relaxed_in": "r²SCAN", "starting_structure": "a calculated one from the Materials Project"}, "values": {"band_gap_eV": 7.64, "gap_type": "indirect, but nearly direct", "valence_top_at": "near k = (0.55, 0, −0.6)", "conduction_bottom_at": "Γ", "least_direct_gap_eV": 7.67, "least_direct_gap_at": "Γ", "band_gap_with_spin_orbit_eV": 7.64, "least_direct_gap_with_spin_orbit_eV": 7.66}, "ground_state": {"method": "r²SCAN", "program": "dft", "energy_above_hull_meV_per_atom": 11, "band_gap_eV": 6.39, "magnetic_order": "none"}, "notes_on_the_results": {"notes": ["The remaining notes are on the crystal's structure and ground state.", "The crystal lies 11 meV per atom above another structure of this formula, one from the Materials Project in space group P2_1/m."], "on_the_method": {"known_error": "In our tests on 19 crystals other than halides to which it gave over 6 eV, HSE06 missed the measured gap, mostly an edge of absorption, by 0.65 eV on average, and was usually too narrow."}}, "run_times": {"this_property": ["HSE06 single point with band energies, 2 runs (26 atoms): 39 s (18 k-points, bands at 5 k-points) and 57 s (16 k-points, bands at 4 k-points) on 16 vCPUs (AMD EPYC).", "r²SCAN+SOC single point with band energies (26 atoms, 18 k-points, with a search for the band edges over many further k-points): 27 s on 16 vCPUs (AMD EPYC).", "HSE06+SOC single point with band energies (26 atoms, 16 k-points, bands at 2 k-points): 5.3 min on 32 vCPUs (Intel Xeon).", "Together these used 3.4 vCPU-hours."]}}